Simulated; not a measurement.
{"formula": "CaLaPt2Zn4", "space_group": "Amm2", "property": "optical response and colour of a metal", "method": {"name": "r²SCAN", "program": "dft", "known_error": "In our tests on 21 metals, its reflectance near 633 nm missed the measured one by 4 percentage points in the median, but by 19 to 28 in copper, TiN and AuAl₂, and in an earlier test by 38 in VN."}, "notes": ["The spectrum is that of independent particles, without local fields or spin–orbit coupling. The free electrons' damping isn't calculated, but taken as 0.1 eV. The transitions between bands are smeared by 0.1 eV, and their lifetimes, which would smooth peaks and dips, are left out.", "A reflectance is a flat surface's at normal incidence, and the colour is that of its mirror reflection in daylight. They and ε are means over polarisations. The film is free-standing and has that mean ε, and the sunlight is AM1.5G. The sphere is far smaller than the wavelength, and a value for a range is a mean over photon energy.", "r²SCAN misplaces the f levels of La, so the transitions from or to them are unreliable.", "The lowest plasmon is taken as the first energy at which ε₁ rises through zero with an ε₂ under 2, or under 5 if that zero is sharp. The strongest peak of energy loss can lie far higher. Over 8 eV ε₁ often grazes zero, so the plasmon can be many eV wide, and another zero could have counted. Its energy hasn't been tested against measurement."], "structure": {"cell": {"a": 7.393, "b": 4.213, "c": 10.034}, "sites": [["Ca", "2a", 0, 0, 0], ["La", "2b", 0.5, 0, 0.1394], ["Pt", "2a", 0, 0, 0.2847], ["Pt", "2b", 0.5, 0, 0.8549], ["Zn", "4c", 0.1868, 0, 0.717], ["Zn", "4c", 0.2993, 0, 0.4238]], "relaxed_in": "r²SCAN", "starting_structure": "a calculated one from the Open Quantum Materials Database"}, "values": {"unscreened_plasma_energy_of_free_electrons_eV": 4.07, "least_unscreened_plasma_energy_over_polarisations_eV": 2.53, "polarisation_of_plasmon_and_onset": "along b", "lowest_plasmon_eV": 12.22, "interband_onset_eV": null, "reflectance_percent": {"450 nm": 52, "550 nm": 53, "633 nm": 59, "650 nm": 59}, "permittivity_at_633_nm": {"ε1": -4.9, "ε2": 18}, "interband_ε2": {"0.5 eV": 76, "0.75 eV": 46, "1 eV": 35, "1.25 eV": 28, "1.5 eV": 24, "2 eV": 18, "3 eV": 10, "5 eV": 5.1}, "plasmonic_quality_−ε1/ε2_at_633_nm": 0.27, "colour_CIELAB": {"L*": 79, "a*": 3, "b*": 3, "C*": 5}, "sunlight_absorbed_by_an_opaque_piece_percent": 38, "daylight_through_a_10_nm_film_percent": 29, "width_of_hyperbolic_range_eV": 0.0, "absorption_of_a_small_sphere_in_water_um2_per_um3": {"400 to 700 nm": 19, "700 to 1350 nm": 5.2}, "mean_interband_ε2_from_800_to_2500_nm": 39}, "ground_state": {"method": "r²SCAN", "program": "dft", "energy_above_hull_meV_per_atom": 34, "magnetic_order": "none"}, "notes_on_the_results": {"notes": ["The free electrons' plasma energy is 4.07 eV (4.6 along a, 4.7 along b and 2.5 along c). The plasmon is given for light polarised along b, where the crystal conducts best. That polarisation's ε₁ first rises through zero at 7.66 eV, but with an ε₂ of 3.1 that is too damped to count as a plasmon. With such a loss a zero counts only if its width is under a fifth of its energy, and this one's width is 3.02 eV. The lowest zero that is sharp, or has little loss, is the plasmon at 12.22 eV.", "For light polarised along b, the ε₂ of the transitions between bands is already over 1 at 0.3 eV, the lowest energy that is looked at, so no onset is given. A clear window, in which it stays under 1 just above the plasmon, is looked for only where the plasmon lies under 5 eV.", "At 633 nm, by axis, ε is −7.7 + 12i along a, −7.8 + 23i along b and 0.78 + 19i along c. Depending on the polarisation, it reflects 62% along a, 63% along b and 52% along c, a contrast of 11 points.", "The absorption of a small sphere of it in water has no strong, clear peak between 0.5 and 5 eV, but rises to 95 μm² per μm³ by 5 eV. The sphere's plasmon needs ε₁ near −3.5 and a small ε₂.", "From 2.17 eV to 2.67 eV, ε₁ is negative for one polarisation and positive for another, and that is the widest of several such stretches. But to count as hyperbolic it has to be larger in size than ε₂ in both, and no such range is 0.05 eV wide. Within that stretch it comes nearest at 2.28 eV, where ε is −3.5 + 9.2i along a, −7.6 + 17i along b and 2.1 + 15i along c."]}, "run_times": {"this_property": ["r²SCAN single point with independent-particle optics (8 atoms, 400 k-points, 200-point k-mesh for the optics, 127 bands, k·p interpolation between the k-points): 2.6 min on 4 vCPUs (AMD EPYC)."]}}